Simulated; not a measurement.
{"formula": "Mo2BC", "space_group": "Cmcm", "property": "the elastic constants, and the bulk, shear and Young's moduli", "method": {"name": "small strains, starting from the crystal as relaxed in LAK", "program": "VASP 6.6.1", "run_in": "LAK", "as_run": ["VASP strained the relaxed crystal, in LAK."], "in_general": "The cell is strained slightly along each independent direction, its atoms are relaxed, and the elastic constants are read from the stresses, in the ground state's own method and magnetic order. The moduli are Hill's means for a dense polycrystal at 0 K. They say how a perfect crystal gives at first, and nothing of when it yields or breaks. Our DFT code, VASP or ABINIT gives the forces and stresses, and our own scripts fit the constants to them. Outside our DFT code they also relax the atoms, and they correct VASP's stress for its cutoff."}, "notes": ["VASP strained the relaxed crystal, in LAK."], "values": {"bulk_modulus_in_GPa": 316, "shear_modulus_in_GPa": 187, "Young's_modulus_in_GPa": 469}, "structure": {"cell": {"a": 3.121, "b": 17.532, "c": 3.086}, "sites": [["Mo", "4c", 0, 0.0718, 0.25], ["Mo", "4c", 0, 0.315, 0.25], ["B", "4c", 0, 0.472, 0.25], ["C", "4c", 0, 0.1912, 0.25]], "relaxed_in": "LAK", "starting_structure": "a calculated one from the Materials Project"}, "notes_on_the_results": {"notes": ["Elastic constants in GPa (atoms relaxed under strains of about 2%, x along a and y in the plane of a and b): C₁₁ = 537, C₁₂ = 201, C₁₃ = 199, C₂₂ = 549, C₂₃ = 196, C₃₃ = 567, C₄₄ = 170, C₅₅ = 246, C₆₆ = 176.", "A polycrystal, by Hill's mean: bulk modulus 316 GPa, shear modulus 187 GPa, Young's modulus 469 GPa, Poisson's ratio 0.25."]}, "run_times": {"this_calculation": ["The learned potential PET-OMat, finite-difference Hessian to precondition DFT's relaxation, 6 runs (8 atoms): 9 to 10 s each on 4 vCPUs (AMD EPYC), summing to 58 s.", "VASP, LAK relaxation in a fixed cell for the elastic constants, 6 runs (8 atoms, 22×22×22 k-mesh): from 1.8 h (5 steps) to 3.5 h (6 steps) on 32 vCPUs, summing to 16 h.", "Together these used 503 vCPU-hours."]}}